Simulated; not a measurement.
{"formula": "CuAl2O4", "space_group": "Cm", "property": "relaxed structure and formation energy", "method": {"name": "r²SCAN", "program": "dft", "known_error": "On oxides and halides in our tests, it missed measured formation enthalpies by 0.07 eV per atom and volumes by 1% on average. Its competing phases and elements may have used any of our builds. Put on one zero, their energies agreed within 0.13 meV per atom in nine of ten, but about one magnetic run in fifty ended in another state."}, "notes": ["A learned potential took the relaxation's first steps, and DFT finished it. No distortion of lower symmetry was looked for, except any that an order of spins or orbitals brings, so the crystal may be unstable against one.", "The hull is built from a list of measured and predicted phases of these elements, in the same method. Most of those were relaxed by a learned potential and then loosely by DFT, which in a few left the potential's cell as it was.", "In our tests the cohesive energies of 22 transition metals missed by 0.4 eV per atom on average, and a compound carries its elements' errors in proportion.", "The states at the Fermi level are averaged over about 0.1 eV.", "A label such as Cu1 counts that element's sites, in the structure's order.", "The formation energy is relative to fcc Cu, fcc Al and O₂ molecules.", "Without a U, r²SCAN can turn an insulating oxide or halide with moments into a metal.", "r²SCAN can give a metal moments that are too large, or that the real one lacks, and can choose the wrong order."], "caution": "Some of these results are doubtful; see the notes after them.", "structure": {"cell": {"a": 9.816, "b": 5.712, "c": 19.043, "beta": 100.62}, "sites": [["Cu", "2a", 0, 0, 0], ["Cu", "2a", 0.0638, 0, 0.1851], ["Cu", "2a", 0.1443, 0, 0.4678], ["Cu", "2a", 0.2431, 0, 0.7483], ["Cu", "2a", 0.487, 0, 0.4963], ["Cu", "2a", 0.6534, 0, 0.9696], ["Cu", "2a", 0.7329, 0, 0.2445], ["Cu", "2a", 0.8989, 0, 0.7186], ["Al", "2a", 0.0232, 0, 0.5909], ["Al", "2a", 0.2669, 0, 0.3388], ["Al", "2a", 0.3072, 0, 0.9318], ["Al", "2a", 0.3981, 0, 0.2154], ["Al", "2a", 0.5314, 0, 0.0929], ["Al", "2a", 0.5525, 0, 0.6826], ["Al", "2a", 0.7784, 0, 0.8415], ["Al", "2a", 0.7976, 0, 0.4341], ["Al", "4b", 0.0144, 0.2518, 0.3404], ["Al", "4b", 0.0242, 0.2456, 0.8414], ["Al", "4b", 0.269, 0.2456, 0.5911], ["Al", "4b", 0.2806, 0.2524, 0.0912], ["O", "2a", 0.0752, 0, 0.7862], ["O", "2a", 0.0808, 0, 0.2932], ["O", "2a", 0.2058, 0, 0.6434], ["O", "2a", 0.2321, 0, 0.1457], ["O", "2a", 0.3207, 0, 0.5361], ["O", "2a", 0.341, 0, 0.029], ["O", "2a", 0.4491, 0, 0.3915], ["O", "2a", 0.4673, 0, 0.8962], ["O", "2a", 0.5639, 0, 0.2841], ["O", "2a", 0.5877, 0, 0.7823], ["O", "2a", 0.7119, 0, 0.6468], ["O", "2a", 0.7195, 0, 0.1441], ["O", "2a", 0.8312, 0, 0.0366], ["O", "2a", 0.8333, 0, 0.5341], ["O", "2a", 0.9544, 0, 0.3979], ["O", "2a", 0.9614, 0, 0.8941], ["O", "4b", 0.0912, 0.2274, 0.5354], ["O", "4b", 0.1008, 0.2737, 0.0372], ["O", "4b", 0.2013, 0.2446, 0.3985], ["O", "4b", 0.2088, 0.2593, 0.8966], ["O", "4b", 0.3381, 0.2174, 0.2791], ["O", "4b", 0.3463, 0.2728, 0.7859], ["O", "4b", 0.4544, 0.2582, 0.6471], ["O", "4b", 0.4559, 0.2153, 0.1495]], "relaxed_in": "r²SCAN", "before_relaxation": {"source": "a calculated one from the Materials Project", "space_group": "R3m", "cell": {"a": 5.748, "c": 56.78}, "sites": [["Cu", "3a", 0, 0, 0], ["Cu", "3a", 0, 0, 0.0617], ["Cu", "3a", 0, 0, 0.1552], ["Cu", "3a", 0, 0, 0.3126], ["Cu", "3a", 0, 0, 0.4049], ["Cu", "3a", 0, 0, 0.5627], ["Cu", "3a", 0, 0, 0.8121], ["Cu", "3a", 0, 0, 0.9054], ["Al", "3a", 0, 0, 0.2499], ["Al", "3a", 0, 0, 0.5005], ["Al", "3a", 0, 0, 0.6562], ["Al", "3a", 0, 0, 0.7508], ["Al", "9b", 0.1641, 0.8359, 0.1143], ["Al", "9b", 0.164, 0.836, 0.8643], ["Al", "9b", 0.1657, 0.8343, 0.3641], ["Al", "9b", 0.1655, 0.8345, 0.6146], ["O", "3a", 0, 0, 0.0966], ["O", "3a", 0, 0, 0.2166], ["O", "3a", 0, 0, 0.347], ["O", "3a", 0, 0, 0.4673], ["O", "3a", 0, 0, 0.5973], ["O", "3a", 0, 0, 0.7185], ["O", "3a", 0, 0, 0.8468], ["O", "3a", 0, 0, 0.9632], ["O", "9b", 0.1453, 0.8547, 0.6787], ["O", "9b", 0.161, 0.839, 0.4293], ["O", "9b", 0.1618, 0.8382, 0.1791], ["O", "9b", 0.1645, 0.8355, 0.9286], ["O", "9b", 0.1802, 0.8198, 0.049], ["O", "9b", 0.1807, 0.8193, 0.5493], ["O", "9b", 0.1809, 0.8191, 0.7992], ["O", "9b", 0.1868, 0.8132, 0.301]]}}, "values": {"formation_energy_eV_per_atom": -2.512, "energy_above_hull_meV_per_atom": 71, "cohesive_energy_eV_per_atom": 5.72, "band_gap_eV": 0.0, "states_at_fermi_level_per_eV_per_atom": 0.16, "unenhanced_sommerfeld_coefficient_mJ_per_K2_per_mol_of_atoms": 0.38, "density_g_per_cm3": 4.59, "volume_Å3_per_atom": 9.37, "magnetic_order": "ferromagnetic", "kind_of_order_is_decided_in_this_method": false, "net_moment_μB_per_formula_unit": 1.0, "dimensions_of_bonding": 3, "is_polar": true, "nearest_neighbours_Å": {"Al–O": 1.8, "Cu–O": 1.89}, "neighbours": {"Cu1, Cu4, Cu5 and Cu7": "4 O at 1.89 to 1.98 Å [CuO₄ tetrahedron, angles 106 to 119°]", "Cu2": "4 O (1 at 1.94, 2 at 1.99 and 1 at 2.04 Å) [CuO₄ tetrahedron, angles 106 to 118°]", "Cu3, Cu6 and Cu8": "6 O at 1.96 to 2.10 Å [CuO₆ octahedron, angles 82 to 98°]", "Al1, Al2, Al4, Al5, Al7, Al9, Al10, Al11 and Al12": "6 O at 1.87 to 2.03 Å [AlO₆ octahedron, angles 80 to 99°]", "Al3, Al6 and Al8": "4 O at 1.80 to 1.87 Å [AlO₄ tetrahedron]", "O1, O5, O13, O17, O18 and O22": "2 Al at 1.87 to 1.88 Å and 2 Cu at 1.91 to 1.97 Å", "O2, O3, O4, O7, O8, O9, O16, O20 and O24": "3 Al at 1.82 to 1.93 Å and 1 Cu at 1.94 to 2.10 Å", "O6, O10 and O14": "4 Al at 1.82 to 2.03 Å", "O11, O12, O15, O19, O21 and O23": "3 Al at 1.80 to 1.98 Å and 1 Cu at 1.89 to 2.08 Å"}, "shortest_distances_of_other_pairs_Å": {"Al–Al": 2.79, "Cu–Al": 2.8, "Cu–Cu": 3.31}, "lowest_mixture_of_other_formulas": [{"formula": "Al2O3", "space_group": "R-3c", "share_of_atoms": 0.714, "formation_energy_eV_per_atom": -3.308, "structure_is_from": "the Materials Project"}, {"formula": "CuO", "space_group": "C2/c", "share_of_atoms": 0.286, "formation_energy_eV_per_atom": -0.771, "structure_is_from": "the Materials Project"}], "energy_above_that_mixture_meV_per_atom": 71}, "measured": ["Measured on CuAl2O4 (spinel, Fd-3m): density 4.55 g/cm³ (X-ray density).", "Measured on CuAl2O4 (Fd-3m): formation enthalpy -1824 kJ/mol (powder, DSC of the reaction with CO).", "Measured on CuAl2O4 (Fd-3m): formation enthalpy -1824 kJ/mol, or -2.701 eV/atom (powder, DSC of the reaction with CO).", "Measured on CuAl2O4 (Fd-3m): formation enthalpy -1823 kJ/mol (298 K).", "Measured on Al2CuO4 (Fd-3m): volume 9.33 Å³/atom (diffraction)."], "notes_on_the_results": {"notes": ["The crystal's relaxation began in space group R3m with 56 atoms in the primitive cell, and didn't keep that symmetry.", "Through its 4 to 6 O, each Cu shares edges with 0 to 6 Al, and corners with 0 to 3 Cu (Cu–O–Cu 117 to 119°) and 3 to 12 Al. Through its 4 to 6 O, each Al shares edges with 0 to 2 Cu and 0 to 6 Al, and corners with 3 to 6 Cu and 0 to 9 Al (Al–O–Al 123 to 126°).", "Another structure of this formula, one from the Materials Project in space group Cm too but with its atoms arranged differently, lies 6 meV per atom below the crystal. That structure has a formation energy of −2.518 eV per atom and 9.4 Å³ per atom, and is listed with 56 atoms in its primitive cell. On its own mesh of k-points, that structure's gap is zero in r²SCAN (a full calculation may find another magnetic order, and a gap that differs by about 1 eV).", "Another structure of this formula, one from the Materials Project in space group Fd-3m, lies 3 meV per atom above the crystal, which counts as a tie, and has nearly the same volume.", "The magnetic order is undecided, since the lowest states are too close to rank with confidence.", "The starting structure's symmetry leaves electrons in a partly filled degenerate level, so strains that split it were tried too, and led to this state.", "Any gap is under 0.05 eV. Its Fermi level lies about 0.9 eV below a gap of about 2.3 eV, with 8 holes between them for every 56 atoms."]}, "run_times": {"relaxation_and_ground_state": ["The learned potential PET-MAD, first guess at the structure, which DFT may not use (56 atoms): 26 s on 4 vCPUs (Intel Xeon).", "r²SCAN single point, 77 runs: from 13 s (56 atoms, 64 k-points, spin-polarised, light settings) to 12 min (112 atoms, 100 k-points, spin-polarised) on 16 vCPUs, summing to 93 min.", "r²SCAN relaxation, 2 runs (56 atoms, 100 k-points, spin-polarised): 91 s (6 steps) and 13 min (27 steps) on 16 vCPUs.", "r²SCAN single point with band energies, 2 runs (56 atoms, 189 k-points, spin-polarised): 4.2 min (bands at 5 k-points) and 5.9 min (bands at 141 k-points) on 16 vCPUs (Intel Xeon).", "Together these used 31 vCPU-hours."]}}